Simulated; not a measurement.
{"formula": "Y4SnSe2", "space_group": "Cmcm", "property": "orbital make-up of the electronic states", "method": {"name": "r²SCAN+rVV10, with Löwdin's projections of the states", "program": "our DFT code", "known_error": "In our tests on 61 crystals, our DFT code and VASP agreed within 0.05 eV on a centre and 1 point on a share nine times in ten, but another choice of orbitals often changes a share by 10 to 60% of itself, and typically moves a centre by 0.1 eV, or by 0.3 for an early metal's d and 0.7 for a metal's p."}, "notes": ["Our DFT code projects the states on free atoms' orbitals, made orthogonal by Löwdin's method, and our own script averages over energy, so counts and shares are approximate.", "A shell's centre is the mean energy of the middle 80% of its filled states, over all its element's atoms, and its marks are the means around their 10% and 90% points. Its count includes its share of the bonds, so a formally empty shell has one too.", "Energies are from the Fermi level, and states are counted down to −17 eV. A shell may have gaps between its marks, so its centre is a mean and needn't be a level. Weight in a distant band can pull a mark far out, and the centre too.", "Densities of states are of both spins, and are converged to about 5%, except beside narrow peaks and in dips. Those at the Fermi level are averaged over about 0.1 eV, so beside a steep edge they take in its tail.", "The rest of the states lies in shells that aren't named, such as most elements' outer s, or in no orbital, as between the atoms. Most metals' empty p shells aren't projected on, so their neighbours' counts and shares take in part of that weight.", "The d shell of Y is wide enough to take in part of the neighbours' states, so its weight in the filled states and at the Fermi level can be too high.", "These states are calculated without spin–orbit coupling, which would split Se 4p and Sn 5p."], "caution": "The crystal's structure or ground state is in some doubt; see the notes after the results.", "structure": {"cell": {"a": 4.164, "b": 13.173, "c": 13.606}, "sites": [["Y", "4a", 0, 0, 0], ["Y", "4c", 0, 0.4391, 0.25], ["Y", "8f", 0, 0.2704, 0.6233], ["Sn", "4c", 0, 0.1072, 0.25], ["Se", "8f", 0, 0.3647, 0.0592]], "relaxed_in": "r²SCAN+rVV10", "starting_structure": "a calculated one from the Alexandria database"}, "values": {"filled_shells": {"Y 4d": {"electrons_per_atom": 2.1, "centre_eV": -2.45, "lower_mark_eV": null, "upper_mark_eV": -0.2}, "Sn 5s": {"electrons_per_atom": 1.4, "centre_eV": -7.52, "lower_mark_eV": -7.9, "upper_mark_eV": -6.2}, "Sn 5p": {"electrons_per_atom": 3.2, "centre_eV": -2.08, "lower_mark_eV": -3.1, "upper_mark_eV": -1.0}, "Se 4p": {"electrons_per_atom": 4.5, "centre_eV": -5.01, "lower_mark_eV": -5.9, "upper_mark_eV": -4.1}}, "states_at_the_fermi_level_per_eV_per_atom": 0.63, "mean_states_per_eV_per_atom_in_ranges_from_the_fermi_level": {"−1.5 to 0 eV": 0.45, "−0.3 to 0 eV": 0.61, "0 to 0.3 eV": 0.58, "0 to 1.5 eV": 0.59}, "shares_at_the_fermi_level_percent": {"Y 4d": 85, "Se 4p": 3, "Sn 5p": 3, "the rest": 10}, "states_at_the_fermi_level_per_eV_per_atom_of_its_element": {"Y 4d": 0.93, "Sn 5s": 0.007, "Sn 5p": 0.12, "Se 4p": 0.064}}, "ground_state": {"method": "r²SCAN+rVV10", "program": "our DFT code", "energy_above_hull_meV_per_atom": 35, "magnetic_order": "ferromagnetic", "kind_of_order_is_decided_in_this_method": false}, "notes_on_the_results": {"notes": ["Part of Y 4d lies far down, among the s bands, which pull its lower mark down to −7.9 eV, so that isn't given as a value.", "Within 1.5 eV of the Fermi level the density of states, per eV and atom and averaged over about 0.1 eV, is highest (0.82) at the upper end of that range. Within 1.5 eV of the Fermi level it is lowest (0.10) at the lower end of that range.", "The remaining notes are on the crystal's structure and ground state.", "The magnetic order is undecided, since the lowest states are too close to rank with confidence. DFT often gives a metal weak moments that the real one lacks, so this one's may not be real."]}, "run_times": {"this_property": ["Our DFT code, r²SCAN+rVV10 single point with density of states, 2 runs (14 atoms, 1,445-point k-mesh for the density of states, spin-polarised): 2.2 min (243 k-points) and 5.1 min (784 k-points) on 16 vCPUs (AMD EPYC)."]}}